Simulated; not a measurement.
{"formula": "TiMo3Mn2B4", "space_group": "Amm2", "property": "Bader charges", "method": {"name": "r²SCAN, with Bader's analysis of the density", "program": "our DFT code", "known_error": "In our tests on over 100 crystals, our DFT code's and VASP's mean charges of an element differed by 0.01 e in the median, and by about 0.3 e at most, in perchlorates, where our DFT code's match a calculation with all the electrons."}, "notes": ["Sites are numbered by element in the order of the structure's list, and are given only where an element's atoms differ by 0.05 e or more.", "A Bader charge is not an oxidation state: in a salt it's usually smaller, and in an alloy it also counts how the atoms share the space.", "Our own script averages the atoms' charges, and gives any maximum of the density on a bond between two like atoms of a non-metal or metalloid to those atoms.", "Electrons between the atoms, as in an electride, count as an atom's unless the density has a maximum there.", "The remaining notes are on the crystal's structure and ground state.", "r²SCAN can give a metal moments that are too large, or that the real one lacks, and can choose the wrong order."], "values": {"mean_charges_e": {"Ti": 1.44, "Mo": 0.66, "Mn": 0.34, "B": -1.03}, "charges_of_unlike_sites_e": {"Mo1": 0.7, "Mo2": 0.64, "B1": -0.96, "B2": -1.05, "B3": -1.05}, "mean_basin_volumes_Å3": {"Ti": 8.6, "Mo": 13.0, "Mn": 10.6, "B": 9.4}}, "structure": {"cell": {"a": 3.165, "b": 8.159, "c": 8.248}, "sites": [["Ti", "2a", 0, 0, 0], ["Mo", "2a", 0, 0, 0.3577], ["Mo", "4d", 0, 0.1776, 0.6785], ["Mn", "4e", 0.5, 0.2481, 0.9277], ["B", "2b", 0.5, 0, 0.5662], ["B", "2b", 0.5, 0, 0.7883], ["B", "4e", 0.5, 0.1101, 0.1777]], "relaxed_in": "r²SCAN", "starting_structure": "a calculated one, made by putting other elements into a structure from the Materials Project or the Crystallography Open Database and relaxing it with the learned potential PET-OMat"}, "ground_state": {"method": "r²SCAN", "program": "our DFT code", "energy_above_hull_meV_per_atom": 24, "magnetic_order": "antiferromagnetic"}, "run_times": {"this_property": ["Our DFT code, r²SCAN single point with Bader charges (20 atoms, 400 k-points, spin-polarised): 85 s on 16 vCPUs (AMD EPYC)."]}}